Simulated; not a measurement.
{"formula": "NaLuZn2F8", "space_group": "I422", "property": "refractive index and optical absorption", "method": {"name": "r²SCAN by independent particles, moved to HSE06's gap, without excitons, local fields, phonons or spin–orbit coupling", "program": "dft", "known_error": "In our tests on 54 crystals with direct gaps over 1.2 eV, it missed the refractive index measured below the gap by 3% on average, while Abbe numbers were about a quarter too high, and absorption near the edge was often only half the measured."}, "notes": ["r²SCAN puts lutetium's filled 4f level too high, so it may form the valence top here or mix into it, where a real crystal's doesn't.", "The onsets rest on HSE06's gap, which is too narrow in such halides, and leave out excitons, which lower a real edge and so take back part of that error. In our tests on five, that gap lay from 1.5 eV under the measured edge of absorption to 0.3 above it.", "The remaining notes are on the crystal's structure and ground state.", "The gap of a halide in r²SCAN is typically 25 to 35% too narrow, by our tests."], "structure": {"cell": {"a": 5.287, "c": 10.309}, "sites": [["Na", "2a", 0, 0, 0], ["Lu", "2b", 0, 0, 0.5], ["Zn", "4d", 0, 0.5, 0.25], ["F", "16k", 0.1828, 0.2952, 0.6227]], "relaxed_in": "r²SCAN", "starting_structure": "a calculated one, made by putting other elements into a structure from the Materials Project or the Crystallography Open Database and relaxing it with the learned potential PET-OMat"}, "values": {"refractive_index_at_long_wavelengths": 1.5, "electronic_permittivity": 2.24, "refractive_index_at_589_nm": 1.51, "refractive_index_at_589_nm_by_polarisation": {"across c": 1.5, "along c": 1.51}, "birefringence_at_long_wavelengths": 0.01, "birefringence_at_589_nm": 0.01, "abbe_number": 94, "onset_of_direct_absorption_at_1_per_μm_eV": 7.82, "onset_above_band_gap_eV": 0.86, "onset_of_direct_absorption_at_10_per_μm_eV": 8.81, "direct_absorption_at_589_nm_per_μm": 0, "efficiency_of_an_ideal_solar_cell_0.5_μm_thick_by_direct_absorption_percent": 0.0}, "ground_state": {"method": "r²SCAN", "program": "dft", "energy_above_hull_meV_per_atom": 48, "magnetic_order": "none"}, "notes_on_the_results": {"notes": ["Every transition is moved up by 1.84 eV, which makes the least direct gap 7.30 eV, as in HSE06. The band gap in HSE06 is 6.96 eV, and without phonons nothing is absorbed between the two.", "The transition across r²SCAN's least direct gap, at Γ, is weak: its Kane energy 2|p|²/m is 0.08 eV, as a mean over polarisations (0.13 across c and 0.00 along c). That is summed over the 2 transitions within about 0.03 eV of the lowest. The first transition at that point whose mean Kane energy is 1 eV or more lies 1.22 eV higher.", "Direct absorption that is under 1 per μm, but can still matter in a thick piece, begins at the least direct gap of 7.30 eV.", "Some polarisation reaches 1 per μm at 7.78 eV, and at 7.87 eV all of them do, a spread of 0.09 eV. By axis, it is first reached at 7.87 eV across c and 7.78 eV along c.", "Up to 14 eV, the mean ε₂, smoothed by 0.1 eV, has peaks of 2.2 at 11.0 eV, 1.7 at 11.6 eV and 2.8 at 13.1 eV."]}, "run_times": {"this_property": ["HSE06 single point with band energies (12 atoms, 32 k-points, bands at 2 k-points): 11 s on 16 vCPUs (Intel Xeon).", "r²SCAN single point with independent-particle optics (12 atoms, 147 k-points, 96 bands, k·p interpolation between the k-points): 43 s on 4 vCPUs (Intel Xeon).", "r²SCAN single point with independent-particle optics (12 atoms, 147 k-points, 1 k-point for the optics, 27 empty bands): 25 s on 4 vCPUs (Intel Xeon).", "Together these used 7.5 vCPU-minutes."]}}